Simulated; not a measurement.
{"film": "amorphous InGaZnO₄", "guest": "Pd", "charge": "+2", "method": "Plane-wave PAW DFT in our DFT code, at Γ, in fixed periodic cells with one added atom of the guest. Many starts were proposed by a learned potential, and r²SCAN found every structure here, with a cutoff of 330 eV, coarse grids and a held total spin. Energies are single points at those structures, with a free spin and the program's search for lower electronic states, in r²SCAN, r²SCAN+rVV10 and PBEsol at 570 eV, and in HSE06 and DD-PBE0 at 510 eV. (The cutoffs are smooth, and the program's warnings quote their upper ends, 10% higher.) Another method may prefer another site, spin or path than r²SCAN's. DD-PBE0 is PBE0 with 1/ε∞ of exact exchange, here 0.25. A full shell with a wide gap was tested for a magnetic state only in r²SCAN. There is no spin–orbit coupling, and no thermal or zero-point term. A cell's highest filled and lowest empty Kohn–Sham levels are given where they lie at the guest, shifted for its images, which can put them outside the gap.", "cells": "The film is modelled by 6 periodic cells, with no surface, which were chosen from 8 for a low energy and a wide gap. First the learned potential PET-MAD-S 1.6 quenched them from the melt at a median rate of about 60 K/ps, with springs to keep hot anions from pairing. r²SCAN, in an earlier build of our DFT code, then aged each by keeping whichever of over 100 local disturbances lowered it, and r²SCAN+rVV10 relaxed it to zero stress. This record uses 3 of them.", "check_against_measurements": "This film and charge haven't been checked. In the method's main check, which it missed, singly charged ions' barriers in SiO₂ and As₂Se₃ were about a quarter too low. Six looser comparisons were from 56% too low to 31% too high, and four disputed or doubtful measurements were missed by factors of 2 to 9.", "known_errors": "Cells' barriers scatter by a median 21% of their mean. A missed chain leaves a barrier too high, and a missed site too low. Searched twice as hard from another seed, 11 barriers under 2.8 eV moved by a mean of 7% (37% at worst). Higher ones are usually too high: 11 moved by a mean of 12% (39% at worst), mostly downwards. The RPA, at r²SCAN's structures, differed from 113 full shells' barriers by a mean of 4%, and VASP's r²SCAN from 14 barriers by 1%. In cells four times as large, 9 barriers at charge +1 moved by a mean of 1.4%, and 3 other saddles weren't found again. Real films have rarer and deeper traps, and other defects, than a few small cells do.", "film_alone": {"atoms_in_a_cell": {"Ga": 15, "In": 15, "O": 60, "Zn": 15}, "density_g_per_cm3": 6.12, "r²SCAN_permittivity_at_Γ_as_a_median_of_three_cells": {"static": 12.6, "optical": 3.97}, "gap_at_Γ_eV": {"r²SCAN": 1.51, "r²SCAN+rVV10": 1.47, "PBEsol": 0.96, "HSE06": 2.66, "DD-PBE0": 3.38}}, "definitions": "A cell's barrier is the highest top on the lowest chain of hops found that takes the guest from its lowest site to a site at least 10 Å away, and counts from the lowest site. The search, in r²SCAN, pulled the guest from the low sites in many directions, ran elastic bands between some of them, converged the saddles that mattered, and relaxed to both sides of each. The other methods were run only at the first site and r²SCAN's one or two highest tops, so they can miss their own highest. It's that atom's own barrier, with no field and no other defect. The charge is the whole cell's, and the barrier has no correction for its images. The film's strain energy is that of its atoms as they stand, with the guest taken away, over the untouched film. Its lasting change compares the last site with the first, each emptied and relaxed. Two of the film's atoms count as bonded up to 0.33 Å over their covalent radii's sum, unless both are Si, Ge, B or P and they share two or more N, O or C neighbours. A bond is listed as broken or made only if their distance also changes by over 0.5 Å, and a metal's contacts with metals, Si or Ge aren't listed.", "this_charge's_mean_energy_over_the_stablest_at_mid-gap_eV": {"r²SCAN": 0.0, "HSE06": 0.0}, "mean_barrier_eV": {"r²SCAN": 2.94, "r²SCAN+rVV10": 2.94, "PBEsol": 2.83, "HSE06": 2.96, "DD-PBE0": 2.97}, "methods_spread_percent_of_r²SCAN's": 5, "methods_agree_on_the_cells'_order": true, "rates": {"about": "log₁₀ of the rate a second of such a move, from each method's mean barrier, with an assumed prefactor of 10¹³ a second, no field, and the film and the charge unchanged. An error of 0.2 eV is 1.5 powers of ten at 400 °C.", "100 °C": {"r²SCAN": -26.7, "r²SCAN+rVV10": -26.7, "PBEsol": -25.2, "HSE06": -27.0, "DD-PBE0": -27.1, "r²SCAN's_slowest_and_fastest_cells": [-31.6, -24.0]}, "400 °C": {"r²SCAN": -9.0, "r²SCAN+rVV10": -9.0, "PBEsol": -8.2, "HSE06": -9.2, "DD-PBE0": -9.2, "r²SCAN's_slowest_and_fastest_cells": [-11.7, -7.5]}}, "by_cell": {"cell 1": {"search": "6 paths that a learned potential proposed, 227 pulls and 15 bands met 156 sites and 33 converged saddles, in 8,733 force calls, of which the last 4,024 gained little or nothing.", "barrier_eV": {"r²SCAN": 2.74, "r²SCAN+rVV10": 2.74, "PBEsol": 2.7, "HSE06": 2.73, "DD-PBE0": 2.74}, "r²SCAN": {"lowest_site": {"film's_bonds_changed": {"broken": {"Ga–O": 1}, "made": {"Ga–O": 1}}, "neighbours_Å": "O 1.98, O 2.07, O 2.08, O 2.08", "guest's_Bader_charge_e": 0.85, "cell's_moment_μB": 0, "highest_filled_level": {"over_the_film's_valence_edge_eV": -0.08, "share_on_the_guest": 0.59}, "film's_strain_energy_eV": 2.68, "atoms_within_3.6_Å_of_the_guest_xyz": "O -1.05 1.66 0.28; O 1.31 -1.60 -0.08; O 1.17 0.78 1.53; O -1.70 -0.79 -0.92; O 1.73 0.25 -2.00; Ga -0.50 1.52 2.17; Zn 1.99 -0.99 1.74; O -1.37 -1.67 2.07; Ga -2.26 -1.92 0.47; Ga 0.53 -0.77 -2.90; In -2.94 1.02 -0.49; Ga 0.41 -3.14 -0.74; In 3.18 -1.07 -1.27"}, "highest_top": {"distance_from_the_lowest_site_Å": 7.3, "film's_bonds_changed_since_then": {"broken": {"Ga–O": 3, "In–O": 1, "Zn–O": 2}, "made": {"Ga–O": 3}}, "neighbours_Å": "O 1.97, O 2.10, O 2.13, O 2.14, Ga 2.49", "guest's_Bader_charge_e": 0.8, "cell's_moment_μB": 0, "highest_filled_level": {"over_the_film's_valence_edge_eV": 0.02, "share_on_the_guest": 0.48}, "film's_strain_energy_eV": 3.55, "atoms_within_3.6_Å_of_the_guest_xyz": "O -1.22 1.38 0.71; O 0.12 -0.80 1.94; O -1.31 0.06 -1.68; O 1.71 -0.75 -1.06; Ga 0.38 -0.32 -2.44; Ga -1.13 0.58 2.37; Zn 2.60 -0.41 0.71; O 1.33 2.04 -1.43; Ga -2.33 1.68 -0.81; O 2.28 1.24 1.62; Ga -2.66 -1.25 -0.99; O -1.51 -2.63 -0.74; Ga -0.10 -2.62 2.11; Zn 1.95 2.72 0.30"}, "hops": [{"top_eV": 2.02, "neighbours_at_the_top_Å": "O 1.93, O 2.11, O 2.14, O 2.29, In 2.69, In 2.75, Zn 2.85", "next_site_eV": 1.34, "neighbours_there_Å": "O 1.98, O 2.02, O 2.05, O 2.08, In 2.62, In 2.62", "guest_moves_Å": 2.2, "film's_largest_move_Å": 1.1, "lesser_sites_passed": 1}, {"top_eV": 2.41, "neighbours_at_the_top_Å": "O 1.97, O 1.98, O 2.15, O 2.22, In 2.63", "next_site_eV": 0.79, "neighbours_there_Å": "O 2.01, O 2.04, O 2.07, O 2.20, Zn 2.51", "guest_moves_Å": 3.0, "film's_largest_move_Å": 1.9, "lesser_sites_passed": 5}, {"top_eV": 2.47, "neighbours_at_the_top_Å": "O 2.03, O 2.04, O 2.10, O 2.23", "next_site_eV": 1.56, "neighbours_there_Å": "O 1.98, O 2.00, O 2.08, O 2.08, Ga 2.51", "guest_moves_Å": 2.2, "film's_largest_move_Å": 0.6, "lesser_sites_passed": 1}, {"top_eV": 2.74, "neighbours_at_the_top_Å": "O 1.97, O 2.10, O 2.13, O 2.14, Ga 2.49", "next_site_eV": 1.22, "neighbours_there_Å": "O 1.98, O 2.01, O 2.06, O 2.16, Ga 2.42", "guest_moves_Å": 1.7, "film's_largest_move_Å": 0.9, "lesser_sites_passed": 1}, {"top_eV": 2.3, "neighbours_at_the_top_Å": "O 1.88, O 2.03, O 2.06, Zn 2.65", "next_site_eV": 1.77, "neighbours_there_Å": "O 1.96, O 2.03, O 2.10, O 2.32, Ga 3.20", "guest_moves_Å": 1.5, "film's_largest_move_Å": 1.1, "lesser_sites_passed": 1}, {"top_eV": 2.22, "neighbours_at_the_top_Å": "O 1.99, O 2.13, O 2.16, O 2.16, Ga 2.60", "next_site_eV": 0.26, "neighbours_there_Å": "O 2.00, O 2.02, O 2.04, O 2.10", "guest_moves_Å": 2.1, "film's_largest_move_Å": 0.7}], "film's_bonds_changed_at_the_end": {"broken": {"Ga–O": 2, "In–O": 1}, "made": {"Ga–O": 2}}, "lasting_change_in_the_film_eV": -0.46}}, "cell 2": {"search": "17 paths that a learned potential proposed, 584 pulls and 28 bands met 439 sites and 121 converged saddles, in 28,832 force calls, of which the last 5,563 gained little or nothing. It had gone on from a lower site that was found after it first ended.", "barrier_eV": {"r²SCAN": 3.3, "r²SCAN+rVV10": 3.31, "PBEsol": 3.18, "HSE06": 3.38, "DD-PBE0": 3.39}, "r²SCAN": {"lowest_site": {"film's_bonds_changed": {"broken": {"Ga–O": 4, "In–O": 6, "Zn–O": 6}, "made": {"Ga–O": 4, "In–O": 10, "Zn–O": 5}}, "neighbours_Å": "O 2.00, O 2.03, O 2.09, O 2.10", "guest's_Bader_charge_e": 0.83, "cell's_moment_μB": 0, "highest_filled_level": {"over_the_film's_valence_edge_eV": -0.47, "share_on_the_guest": 0.58}, "film's_strain_energy_eV": 2.38, "atoms_within_3.6_Å_of_the_guest_xyz": "O 1.92 -0.58 0.01; O -0.16 -1.81 0.90; O 0.43 2.02 -0.31; O -2.00 0.49 -0.40; Zn 0.31 2.06 1.68; Zn -2.09 -1.99 0.23; O 1.42 0.46 2.49; O 0.30 0.23 -2.97; Ga 1.65 -2.50 0.27; In 1.79 -0.98 -2.22; Zn 0.37 -1.26 2.73; In -1.42 2.43 -1.26; O -1.55 1.82 2.17; Zn -2.99 0.55 1.29; O 0.82 -2.86 -1.48; Ga 3.03 0.41 1.51; O -2.30 -2.05 -1.72"}, "highest_top": {"distance_from_the_lowest_site_Å": 4.7, "film's_bonds_changed_since_then": {"broken": {"Ga–O": 1}}, "neighbours_Å": "O 2.01, O 2.10, O 2.12, Ga 2.44, O 2.50, Ga 2.52, O 2.56, Zn 2.65", "guest's_Bader_charge_e": 0.76, "cell's_moment_μB": 0.0, "guest's_Hirshfeld_moment_μB": 0.01, "highest_filled_level": {"over_the_film's_valence_edge_eV": -0.32, "share_on_the_guest": 0.39}, "lowest_empty_level": {"over_the_film's_valence_edge_eV": 0.53, "share_on_the_guest": 0.37}, "film's_strain_energy_eV": 2.46, "atoms_within_3.6_Å_of_the_guest_xyz": "O -1.33 -0.41 -1.44; O 0.89 1.25 -1.44; O 1.21 0.55 1.65; Ga -0.84 -0.65 2.19; O 1.62 -1.81 -0.57; Ga -2.51 0.25 0.06; O -1.66 1.06 1.63; Zn 2.53 -0.54 0.56; O -2.05 -1.42 0.95; O 0.43 -2.00 2.24; In 0.10 -0.01 -3.08; Ga 0.98 -2.92 0.76; O -2.32 2.10 -0.63; In -0.50 2.88 -1.38; In 2.08 2.45 1.14; O 3.35 1.14 -0.10"}, "hops": [{"top_eV": 1.8, "top_is": "the highest point of a pull or a band, as no saddle converged", "neighbours_at_the_top_Å": "O 1.94, O 2.03, O 2.25, O 2.38, Zn 2.50, O 2.62, In 2.84", "next_site_eV": 0.96, "neighbours_there_Å": "O 2.01, O 2.01, O 2.03, O 2.11, Zn 2.44", "guest_moves_Å": 1.8, "film's_largest_move_Å": 1.2}, {"top_eV": 3.3, "neighbours_at_the_top_Å": "O 2.01, O 2.10, O 2.12, Ga 2.44, O 2.50, Ga 2.52, O 2.56, Zn 2.65", "next_site_eV": 1.12, "neighbours_there_Å": "O 2.00, O 2.01, O 2.03, O 2.09, In 2.70", "guest_moves_Å": 5.0, "film's_largest_move_Å": 1.3, "lesser_sites_passed": 3}, {"top_eV": 1.6, "neighbours_at_the_top_Å": "O 1.96, O 2.03, O 2.17, O 2.26, Zn 2.65", "next_site_eV": 0.14, "neighbours_there_Å": "O 1.98, O 1.99, O 2.08, O 2.08", "guest_moves_Å": 2.2, "film's_largest_move_Å": 1.7, "lesser_sites_passed": 4}, {"top_eV": 2.49, "neighbours_at_the_top_Å": "O 1.99, O 2.00, O 2.05, Zn 2.59, O 2.63", "next_site_eV": 1.85, "neighbours_there_Å": "O 1.98, O 2.03, O 2.04, O 2.11", "guest_moves_Å": 2.7, "film's_largest_move_Å": 2.6, "lesser_sites_passed": 3}, {"top_eV": 2.45, "neighbours_at_the_top_Å": "O 1.96, O 2.02, O 2.07", "next_site_eV": 0.98, "neighbours_there_Å": "O 1.98, O 2.02, O 2.06, O 2.12, Zn 2.65", "guest_moves_Å": 1.5, "film's_largest_move_Å": 1.0, "lesser_sites_passed": 2}, {"top_eV": 2.55, "neighbours_at_the_top_Å": "O 2.00, O 2.06, O 2.11, O 2.29", "next_site_eV": 2.43, "neighbours_there_Å": "O 1.95, O 2.08, O 2.12, O 2.15, Zn 2.61", "guest_moves_Å": 1.6, "film's_largest_move_Å": 0.9, "lesser_sites_passed": 1}], "film's_bonds_changed_at_the_end": {"broken": {"Ga–O": 1, "In–O": 5, "Zn–O": 8}, "made": {"Ga–O": 3, "In–O": 3, "Zn–O": 8}}, "lasting_change_in_the_film_eV": 1.43}}, "cell 3": {"search": "2 paths that a learned potential proposed, 409 pulls and 16 bands met 180 sites and 47 converged saddles, in 13,712 force calls, of which the last 3,932 gained little or nothing.", "barrier_eV": {"r²SCAN": 2.77, "r²SCAN+rVV10": 2.77, "PBEsol": 2.61, "HSE06": 2.77, "DD-PBE0": 2.78}, "r²SCAN": {"lowest_site": {"film's_bonds_changed": {"broken": {"Ga–O": 1}}, "neighbours_Å": "O 2.03, O 2.04, O 2.11, O 2.21, Zn 2.89", "guest's_Bader_charge_e": 0.85, "cell's_moment_μB": 0, "film's_strain_energy_eV": 2.43, "atoms_within_3.6_Å_of_the_guest_xyz": "O 0.91 1.75 -0.47; O -0.93 -1.67 0.73; O 1.86 -0.72 -0.69; O -1.96 0.42 0.93; Zn -0.85 -1.25 -2.47; O 0.15 1.09 2.72; In -1.10 -0.58 2.78; Ga -2.80 -1.21 0.07; In 0.33 2.78 1.40; O 0.65 -0.09 -3.07; Ga 2.55 -1.72 0.72; Zn 0.91 1.77 -2.48; O 2.23 -0.75 2.24; Ga -0.17 -3.27 0.24; Zn 2.81 1.77 0.10; O -0.37 -3.06 -1.59; Ga 2.16 -1.01 -2.54; O -2.59 -1.62 -1.73"}, "highest_top": {"distance_from_the_lowest_site_Å": 5.2, "film's_bonds_changed_since_then": {"broken": {"Ga–O": 2, "Zn–O": 1}, "made": {"Ga–O": 2, "Zn–O": 1}}, "neighbours_Å": "O 2.03, O 2.04, O 2.08, O 2.10, Ga 2.42, In 2.75", "guest's_Bader_charge_e": 0.77, "cell's_moment_μB": 0, "lowest_empty_level": {"over_the_film's_valence_edge_eV": 0.77, "share_on_the_guest": 0.48}, "film's_strain_energy_eV": 2.96, "atoms_within_3.6_Å_of_the_guest_xyz": "O 1.67 -1.15 -0.06; O -1.92 -0.09 0.67; O 0.75 1.64 1.04; O -1.17 -0.69 -1.59; Ga -1.90 1.38 -0.61; Ga -1.94 -1.84 -0.33; In 1.74 -0.09 2.13; O -0.57 -2.92 -0.01; Zn 1.11 -2.77 -1.01; O -1.10 2.30 -1.94; In 2.36 2.22 -0.31; Ga 3.26 -0.54 -0.68; O 2.66 0.65 -1.97; O 3.36 0.62 0.85; O -2.33 2.61 0.77"}, "hops": [{"top_eV": 2.19, "neighbours_at_the_top_Å": "O 2.01, O 2.02, O 2.10, Zn 2.54, O 2.55, O 2.56, Zn 2.67", "next_site_eV": 0.93, "neighbours_there_Å": "O 2.02, O 2.06, O 2.06, O 2.08", "guest_moves_Å": 4.3, "film's_largest_move_Å": 1.1, "lesser_sites_passed": 2}, {"top_eV": 2.77, "neighbours_at_the_top_Å": "O 2.03, O 2.04, O 2.08, O 2.10, Ga 2.42, In 2.75", "next_site_eV": 1.75, "neighbours_there_Å": "O 1.96, O 2.00, O 2.08, O 2.15, In 2.55", "guest_moves_Å": 2.6, "film's_largest_move_Å": 0.9, "lesser_sites_passed": 1}, {"top_eV": 2.54, "neighbours_at_the_top_Å": "O 1.95, O 2.04, O 2.05, O 2.34, In 2.63", "next_site_eV": 1.01, "neighbours_there_Å": "O 2.03, O 2.04, O 2.08, O 2.10, In 2.61", "guest_moves_Å": 1.8, "film's_largest_move_Å": 0.5}, {"top_eV": 2.39, "neighbours_at_the_top_Å": "O 2.01, O 2.02, O 2.20, O 2.31, In 2.67", "next_site_eV": 1.65, "neighbours_there_Å": "O 2.00, O 2.00, O 2.04, O 2.19, In 2.65", "guest_moves_Å": 1.6, "film's_largest_move_Å": 1.5, "lesser_sites_passed": 2}, {"top_eV": 2.68, "neighbours_at_the_top_Å": "O 1.99, O 2.09, O 2.11, O 2.17", "next_site_eV": 1.7, "neighbours_there_Å": "O 1.99, O 2.02, O 2.07, O 2.13", "guest_moves_Å": 1.5, "film's_largest_move_Å": 0.4}, {"top_eV": 2.49, "neighbours_at_the_top_Å": "O 2.02, O 2.05, O 2.08, Ga 2.46, O 2.52, O 2.54", "next_site_eV": 2.12, "neighbours_there_Å": "O 2.03, O 2.06, O 2.08, O 2.08, Ga 2.51", "guest_moves_Å": 1.2, "film's_largest_move_Å": 0.5}], "film's_bonds_changed_at_the_end": {"broken": {"Ga–O": 3, "Zn–O": 2}, "made": {"Ga–O": 3, "Zn–O": 2}}, "lasting_change_in_the_film_eV": 0.87}}}, "doubts": ["Some of these results are doubtful; see the notes after them."], "notes_on_the_results": {"doubts": ["In cell 2 the guest leaves the film damaged, so a lower way probably exists, which may be a collective one.", "In cell 3 the guest leaves the film damaged, so a lower way probably exists, which may be a collective one."]}, "run_times": ["further relaxations at one charge, in r²SCAN at the searches' cutoff, in our DFT code, 3 runs (106 atoms): 88 to 119 s each on one H100.", "a stretch of the search for hops, in r²SCAN at the searches' cutoff, in our DFT code, 8 runs (106 atoms): 391 to 1,367 s each on one H100.", "searches for saddles and their ends with a learned potential, and not DFT, 8 runs (106 atoms): 566 to 792 s each on one shared H100.", "saddles from proposed paths, in r²SCAN at the searches' cutoff, in our DFT code, 4 runs (106 atoms): 92 to 295 s each on one H100.", "bands that could complete a lower chain, in r²SCAN at the searches' cutoff, in our DFT code, 4 runs (106 atoms): 24 to 75 s each on one H100.", "single points in r²SCAN, with the search for lower states, in our DFT code, 13 runs (105 to 106 atoms): 32 to 1,137 s each on 8 vCPUs (AMD EPYC, AMD EPYC 9755).", "single points in r²SCAN, then r²SCAN+rVV10, then PBEsol, with the search for lower states, in our DFT code, 7 runs (106 atoms): 246 to 469 s each on 8 vCPUs (AMD EPYC 9755).", "single points in HSE06, then DD-PBE0, with the search for lower states, in our DFT code, 7 runs (106 atoms): 34 to 65 s each on one H100.", "relaxations of the film with the guest taken out, in r²SCAN at the searches' cutoff, in our DFT code, 4 runs (105 atoms): 111 to 382 s each on 4 vCPUs (AMD EPYC, AMD EPYC 9755).", "a stretch of the search for hops, in r²SCAN, in our DFT code, with no result as it stopped with an error: 420 s on one H100.", "a stretch of the search for hops, in r²SCAN at the searches' cutoff, in our DFT code (106 atoms): 5,697 s on 16 vCPUs (Intel Xeon 6975P-C)."]}